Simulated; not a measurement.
{"material": "amorphous Zn₃₄In₃₀Zr₂₅Ga₁₁ oxide", "nominal_atomic_percent": {"Ga": 4.48, "In": 12.22, "O": 59.27, "Zn": 13.85, "Zr": 10.18}, "how_its_cells_were_made": "The learned potential PET-MAD-S 1.6 cooled 6 melts of about 100 atoms (starting temperature 3600 to 4200 K) at 80 to 270 K/ps, with its pressure corrected to DFT's, to 45% of their starting temperature, and then to 300 K in a few ps. VASP, in r²SCAN+rVV10 without spin, then relaxed each glass's atoms and volume at 0 K. Springs kept the hot anions from pairing. So fast a quench leaves more disorder than a real glass has, and the composition may really crystallise or unmix.", "cell": "Number 5 of 6. One cell's values scatter about the glass's.", "atoms_in_the_cell": {"Ga": 4, "In": 12, "O": 58, "Zn": 14, "Zr": 10}, "structure": {"method": "A learned potential's quench, last relaxed in r²SCAN+rVV10 by our DFT code.", "cubic_cell_side_angstrom": 10.705, "positions_angstrom": {"Ga": [[1.52, 7.37, 5.41], [6.97, 10.62, 6.8], [8.41, 4.99, 1.72], [10.52, 0.25, 3.93]], "In": [[3.61, 4.93, 4.06], [5.88, 7.98, 9.04], [5.49, 7.12, 1.97], [0.78, 3.74, 2.12], [5.84, 1.88, 9.74], [7.17, 4.73, 7.26], [8.38, 1.73, 2.13], [3.78, 5.71, 7.44], [3.3, 0.12, 9.53], [0.48, 6.87, 2.61], [8.89, 2.25, 6.01], [9.61, 2.89, 9.89]], "O": [[10.5, 7.44, 4.76], [9.86, 5.18, 2.96], [3.56, 8.11, 1.49], [5.34, 9.87, 5.85], [0.33, 2.12, 6.51], [1.89, 3.49, 3.83], [6.53, 8.95, 1.37], [2.23, 10.41, 7.64], [1.34, 5.51, 1.21], [10.35, 1.08, 9.26], [2.43, 7.29, 6.98], [9.54, 1.8, 3.99], [7.9, 1.59, 10.59], [1.07, 8.77, 2.11], [10.68, 5.07, 5.93], [4.22, 9.15, 8.73], [6.71, 0.8, 2.88], [10.25, 9.32, 8.69], [9.2, 9.8, 3.26], [4.11, 5.35, 2.0], [7.98, 4.06, 5.29], [9.27, 9.94, 0.56], [1.45, 0.47, 3.11], [2.43, 2.8, 0.97], [7.52, 3.62, 2.44], [9.85, 7.42, 0.93], [5.28, 4.07, 7.66], [3.01, 4.33, 6.1], [7.93, 6.49, 6.35], [0.68, 4.01, 9.26], [7.94, 7.4, 3.85], [7.71, 8.95, 6.31], [5.57, 5.62, 4.75], [3.67, 2.09, 8.8], [6.83, 5.98, 8.91], [9.78, 6.44, 8.67], [10.62, 10.16, 5.6], [7.8, 8.59, 9.31], [5.59, 3.51, 0.2], [4.82, 2.97, 3.57], [8.73, 3.47, 7.91], [5.09, 7.38, 6.99], [7.45, 6.51, 1.34], [1.54, 7.43, 10.11], [2.2, 6.54, 3.9], [6.84, 1.47, 5.76], [1.71, 10.42, 0.06], [5.02, 6.84, 10.56], [4.06, 0.07, 3.09], [9.21, 4.73, 0.11], [2.44, 9.02, 5.03], [4.67, 0.69, 0.26], [4.97, 8.11, 3.77], [8.78, 0.49, 7.33], [3.33, 5.18, 9.44], [6.53, 0.27, 8.59], [10.31, 2.26, 1.26], [3.71, 1.43, 5.59]], "Zn": [[8.33, 6.45, 10.06], [1.32, 1.15, 1.21], [10.31, 4.78, 7.78], [3.99, 2.72, 6.97], [5.51, 10.52, 1.66], [2.47, 3.37, 9.73], [2.58, 1.67, 4.08], [1.23, 3.6, 5.71], [0.28, 5.8, 10.15], [5.45, 5.01, 9.85], [8.91, 7.92, 7.76], [6.47, 4.03, 3.99], [9.16, 8.92, 5.04], [4.31, 3.27, 1.6]], "Zr": [[8.53, 10.62, 9.41], [9.13, 5.78, 4.89], [3.04, 6.48, 0.37], [0.35, 8.96, 10.64], [8.38, 8.54, 1.89], [6.25, 7.62, 5.22], [2.87, 9.17, 3.05], [3.6, 9.13, 6.77], [5.37, 1.03, 4.41], [0.29, 0.29, 7.43]]}}, "density": {"method": "The volume that VASP's r²SCAN+rVV10 gave after the learned potential's quench.", "known_error": "It was 4% from the measured density (root mean square) in 45 oxide glasses and dense films.", "g_per_cm3": 5.97}, "thermal_conductivity": {"method": "Calculated by the harmonic theory of Allen and Feldman, in r²SCAN+rVV10 without spin, by our plane-wave PAW DFT code. That relaxed the cell's atoms again at its volume, to 0.003 eV/Å, and found its force constants by perturbation theory, at 500 eV and Γ. They were interpolated to 4×4×4 wavevectors, with the long-ranged forces of the Born charges. A mode's diffusivity sums its couplings to the others by the heat flux, and we gave that sum's delta function a Gaussian's standard deviation of 1 meV, which is four spacings of the lower half of the modes. The modes have Bose–Einstein statistics, and the structure is frozen at every temperature. Anharmonicity, the long free paths of sound waves, any electrons' heat and a film's interfaces are left out.", "known_error": "It usually reads low, and it failed its check on films. For about 55 bulk oxide glasses at room temperature, it gave a median 0.8 of the measured value, and 0.65 to 1.1 for eight in ten. About a quarter of those were measured as diffusivities, which we multiplied by our own heat capacities. For 19 oxide and nitride films the median was 0.8 too, but that range was 0.5 to 1.6, and it predicted the changes between one laboratory's films no better than assuming none. In–Zn and In–Ga–Zn oxides read 0.45 to 0.75, and no oxide of Hf or Zr could be checked. Other temperatures are nearly unchecked, and the cold values can be much lower still, as Si₃N₄'s was at 100 K.", "at_300_k_w_per_m_k": 0.863, "along_x_y_and_z_at_300_k_w_per_m_k": [0.914, 0.84, 0.836], "by_temperature_w_per_m_k": {"100 K": 0.467, "150 K": 0.627, "200 K": 0.737, "250 K": 0.812, "300 K": 0.863, "400 K": 0.926, "500 K": 0.959, "600 K": 0.979}}, "dielectric_response": {"method": "Perturbation theory in r²SCAN+rVV10 by our DFT code, on a shifted 2×2×2 mesh, with the ions' part from the harmonic modes at Γ. One soft mode can dominate that part in a cell.", "known_error": "These weren't themselves checked against measurements. In 356 oxide cells both constants were a median 2% above those of a method in VASP, whose static constant erred by about 25% against measured oxides. That one was 1.6 to 1.8 times too high for five of nine films with much La or Zr, and only 0.4 to 0.6 of the four highest measured constants, those of Nb₂O₅, SrTa₂O₆, LaLuO₃ and a bismuth borate.", "electronic_dielectric_constant": 4.34, "static_dielectric_constant": 17.0, "mean_born_charges_e": {"Ga": 2.91, "In": 3.3, "O": -2.28, "Zn": 2.16, "Zr": 5.07}}, "notes_on_the_results": {"remarks": ["2 of the 6 melts showed Bragg peaks at first, and ended amorphous only when cooled again, faster."]}, "run_times": ["r²SCAN+rVV10 relaxation, perturbation theory with a field and Allen–Feldman sums in our DFT code (98 atoms): 583 s on 16 vCPUs (AMD EPYC)."]}